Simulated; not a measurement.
{"material": "amorphous Sb₃₆Ge₂₄Te₂₆S₁₄", "family": "infrared chalcogenide glasses", "design": {"base": "Sb", "second": "Te", "second_percent": 26, "third": "S", "third_percent": 14, "fourth": "Ge", "fourth_percent": 24}, "nominal_atomic_percent": {"Ge": 24.0, "S": 14.0, "Sb": 36.0, "Te": 26.0}, "method": "One cell of this glass, which learned potentials quenched from the melt and DFT then relaxed. One cell's values scatter about the glass's. The melts were cooled under a load, which was chosen to bring six trial glasses near their measured densities. So fast a quench leaves more disorder than a real glass has, and the composition may really crystallise or unmix. VASP then calculated the cells in r²SCAN+rVV10 at one k-point, without spin. A learned potential proposes how the ions follow a strain or a field, and directions in which it slides are pinned. That can leave one cell's modulus a fifth too high. The moduli are Voigt's averages, an upper bound. Neighbours are counted within 0.4 Å of the sum of their covalent radii but not across four-membered rings, and their means are over the atoms. The mean bond length averages each kind of bond's median. The formation energy is from the elements' crystals and molecules, with no correction. The electrons' responses are plain r²SCAN's. The spectrum is of independent electrons on a finer mesh, with the empty bands raised by HSE06's shift. Tauc's line is fitted where α is 100,000 to 400,000 per cm. The index is at 1550 nm, from that spectrum alone. The index leaves out the defects' absorption, below the Tauc gap or under 0.25 eV in r²SCAN. A nearly gapless cell's index can be a fifth from the others'.", "check_against_measurements": {"summary": "Against measurements on chalcogenide films and glasses, this method's mean error, and its root-mean-square error in a change, were: density 3% low and 4% (32 cases, and 1 with no value); Young's modulus 14% low and 20% (32 cases); index 7% high and 11% (18 cases); dielectric constant κ 4% high and 24% (8 cases, and 2 with no value); Tauc gap 22% low and 29% (27 cases). Over amorphous materials of all sorts, they were 1% high and 2% for 50 bond lengths, and 1% high and 13% for 53 coordination numbers. Between like materials the Tauc gap did no better than predicting no change. There were too few cases to judge dielectric constant κ. No formation energy or thermal conductivity was compared.", "properties": {"density": {"bar": "met", "least_change_taken_as_resolved": "10%"}, "Young's modulus": {"bar": "missed, with an error in a change of 20%, against a bar of 13% and 44% for predicting no change", "least_change_taken_as_resolved": "22%"}, "refractive index": {"bar": "missed, with an error in a change of 11%, against a bar of 3.5% and 22% for predicting no change", "least_change_taken_as_resolved": "13%"}, "mean bond length": {"bar": "missed, with an error in a change of 2.7% among films, against a bar of 2% and 22% for predicting no change", "least_change_taken_as_resolved": "4%"}, "mean coordination number": {"bar": "missed, with an error in a change of 13% (15% among films), against a bar of 10% and 69% for predicting no change", "least_change_taken_as_resolved": "17%"}}, "failed": {"Tauc gap, between like materials": "an error in a change of 29%, against a bar of 9% and 24% for predicting no change"}}, "atoms_in_the_cell": {"Ge": 24, "S": 14, "Sb": 36, "Te": 26}, "density_g_per_cm3": 5.408, "youngs_modulus_gpa": 25.668, "mean_coordination": 2.84, "mean_bond_length_angstrom": 2.698, "formation_energy_ev_per_atom": 0.021, "bulk_modulus_gpa": 20.237, "shear_modulus_gpa": 9.96, "failures": [], "structure_from_the_learned_potential": {"cubic_cell_side_angstrom": 14.386, "positions_angstrom": {"Ge": [[1.777, 3.306, 3.754], [11.648, 8.675, 8.033], [10.179, 1.524, 0.913], [11.35, 3.166, 11.445], [9.37, 6.628, 2.588], [0.094, 0.53, 6.88], [11.608, 12.972, 7.986], [3.741, 6.104, 6.082], [6.156, 6.496, 3.394], [2.924, 13.296, 9.318], [7.31, 1.519, 6.42], [0.579, 13.186, 8.652], [5.894, 11.839, 13.712], [0.292, 1.617, 12.489], [13.769, 9.955, 8.531], [2.081, 14.061, 1.992], [13.592, 7.591, 14.359], [1.985, 2.131, 7.179], [14.26, 6.089, 4.751], [9.404, 7.616, 4.882], [2.691, 6.973, 2.789], [3.166, 9.2, 8.634], [1.937, 2.275, 9.676], [6.421, 8.811, 10.088]], "S": [[4.577, 7.59, 9.718], [2.192, 4.294, 10.644], [14.274, 1.472, 10.134], [6.004, 0.125, 7.943], [12.963, 0.213, 13.168], [7.658, 5.123, 2.476], [13.239, 3.632, 12.823], [14.144, 13.819, 2.772], [0.966, 5.331, 2.747], [7.921, 1.976, 1.58], [10.409, 13.838, 2.065], [4.184, 5.328, 3.763], [0.996, 11.204, 7.357], [7.632, 11.73, 0.939]], "Sb": [[11.372, 0.471, 11.259], [6.696, 14.023, 2.633], [8.972, 13.038, 8.34], [0.757, 10.422, 2.513], [7.104, 4.757, 10.546], [11.392, 6.231, 13.893], [11.399, 6.603, 6.313], [12.028, 1.168, 7.592], [8.524, 13.628, 5.553], [13.24, 1.65, 2.032], [9.379, 10.052, 7.755], [7.085, 6.714, 5.912], [10.892, 0.747, 4.993], [10.959, 7.577, 10.45], [9.608, 8.319, 0.455], [4.802, 5.567, 12.196], [0.436, 12.886, 5.129], [9.596, 4.498, 7.639], [13.011, 12.034, 10.081], [13.513, 8.068, 2.566], [9.164, 0.327, 13.025], [3.083, 10.427, 0.733], [9.933, 12.392, 0.154], [6.91, 6.66, 13.77], [6.36, 1.971, 10.074], [9.363, 10.301, 4.913], [6.538, 10.037, 3.969], [0.1, 5.404, 11.384], [13.524, 11.585, 0.428], [8.423, 7.527, 8.897], [1.441, 6.247, 13.884], [6.689, 2.149, 13.804], [6.056, 11.35, 9.363], [4.316, 13.032, 7.005], [3.163, 0.718, 5.224], [13.738, 9.652, 12.685]], "Te": [[1.699, 12.71, 13.947], [11.959, 4.559, 9.263], [5.364, 3.845, 8.255], [7.205, 12.873, 11.523], [1.562, 2.22, 1.136], [12.168, 11.94, 5.56], [4.665, 3.983, 0.184], [0.87, 8.003, 9.403], [1.471, 4.678, 6.735], [4.947, 0.001, 0.392], [10.893, 10.004, 12.032], [4.684, 12.108, 3.624], [13.594, 2.889, 4.516], [5.645, 9.096, 6.434], [9.593, 3.328, 5.05], [3.491, 11.129, 10.676], [9.204, 4.066, 12.741], [5.55, 1.869, 4.264], [7.121, 9.2, 12.542], [3.5, 0.724, 11.092], [11.356, 9.851, 2.119], [1.916, 8.021, 5.264], [11.425, 5.074, 2.103], [9.057, 1.693, 9.017], [5.671, 8.176, 1.43], [2.536, 8.689, 12.931]]}}, "structure_relaxed_by_dft": {"cubic_cell_side_angstrom": 14.482, "positions_angstrom": {"Ge": [[1.774, 3.305, 3.943], [11.817, 8.712, 7.967], [10.154, 1.38, 1.22], [11.384, 3.144, 11.586], [9.516, 6.671, 2.619], [0.064, 0.517, 6.925], [11.653, 13.05, 8.064], [3.875, 6.053, 5.976], [6.266, 6.462, 3.347], [2.885, 13.298, 9.319], [7.265, 1.544, 6.525], [0.525, 13.21, 8.649], [5.724, 11.994, 13.716], [0.295, 1.594, 12.567], [13.896, 9.986, 8.617], [2.024, 14.095, 2.023], [13.678, 7.693, 14.381], [2.021, 2.089, 7.218], [0.093, 6.4, 4.803], [9.535, 7.639, 4.908], [2.793, 6.911, 2.575], [3.267, 9.293, 8.664], [1.895, 2.25, 9.73], [6.547, 8.937, 10.169]], "S": [[4.702, 7.708, 9.77], [2.194, 4.233, 10.788], [14.338, 1.436, 10.225], [5.846, 0.24, 7.956], [13.044, 0.226, 13.302], [7.808, 5.174, 2.374], [13.315, 3.643, 12.89], [14.13, 13.918, 2.767], [1.029, 5.333, 2.89], [7.843, 2.005, 1.673], [10.241, 13.671, 2.189], [4.292, 5.291, 3.632], [0.942, 11.176, 7.388], [7.399, 11.847, 0.917]], "Sb": [[11.374, 0.418, 11.473], [6.637, 14.132, 2.642], [8.952, 13.232, 8.395], [0.792, 10.549, 2.434], [7.112, 4.814, 10.637], [11.413, 6.393, 13.916], [11.546, 6.553, 6.319], [12.083, 1.164, 7.614], [8.524, 13.723, 5.6], [13.303, 1.731, 2.111], [9.544, 10.137, 7.861], [7.169, 6.725, 5.871], [10.881, 0.75, 5.028], [11.142, 7.653, 10.427], [9.689, 8.446, 0.581], [4.894, 5.712, 12.305], [0.354, 13.054, 5.093], [9.66, 4.651, 7.757], [13.098, 12.077, 10.177], [13.72, 8.159, 2.532], [9.219, 0.349, 13.313], [3.116, 10.536, 0.651], [9.75, 12.334, 0.194], [6.998, 6.823, 13.87], [6.421, 2.039, 10.255], [9.497, 10.366, 5.006], [6.696, 10.178, 3.924], [0.1, 5.398, 11.436], [13.601, 11.669, 0.364], [8.559, 7.654, 8.947], [1.429, 6.274, 13.969], [6.668, 2.176, 13.955], [6.065, 11.508, 9.496], [4.373, 13.031, 7.033], [3.148, 0.589, 5.239], [13.869, 9.761, 12.672]], "Te": [[1.679, 12.813, 13.979], [12.051, 4.453, 9.346], [5.456, 3.925, 8.386], [7.211, 13.023, 11.639], [1.543, 2.203, 1.259], [12.205, 11.997, 5.631], [4.66, 4.063, 0.139], [0.97, 8.019, 9.434], [1.544, 4.67, 6.757], [4.86, 0.061, 0.434], [11.023, 10.068, 12.003], [4.663, 12.129, 3.637], [13.663, 2.97, 4.581], [5.844, 9.171, 6.403], [9.788, 3.459, 5.153], [3.513, 11.155, 10.763], [9.307, 4.013, 12.989], [5.487, 1.855, 4.304], [7.201, 9.392, 12.655], [3.505, 0.668, 11.071], [11.529, 9.908, 2.198], [2.282, 8.149, 5.075], [11.567, 5.174, 2.012], [9.094, 1.662, 9.114], [5.653, 8.245, 1.482], [2.65, 8.656, 13.001]]}}, "run_times": ["melt and quench on a learned NEP in LAMMPS, and an anneal on PET-MAD-S 1.6, 6 runs (100 atoms): 1,140 to 1,250 s each on 4 vCPUs (AMD EPYC).", "r²SCAN+rVV10 relaxation in VASP, 6 runs (100 atoms): 440 to 1,188 s each on 16 vCPUs (AMD EPYC, Intel Xeon).", "r²SCAN response to a field in VASP, 3 runs (100 atoms): 2,547 to 3,935 s each on 16 vCPUs (Intel Xeon).", "r²SCAN+rVV10 force constants in VASP, 2 runs (100 atoms): 681 to 682 s each on 16 vCPUs (AMD EPYC).", "r²SCAN+rVV10 elastic constants in VASP, 6 runs (100 atoms): 782 to 1,989 s each on 16 vCPUs (AMD EPYC, Intel Xeon).", "HSE06 levels in VASP, 4 runs (100 atoms): 129 to 216 s each on 16 vCPUs (AMD EPYC, Intel Xeon).", "r²SCAN optical spectrum in VASP, 4 runs (100 atoms): 460 to 743 s each on 16 vCPUs (AMD EPYC, Intel Xeon).", "r²SCAN response to a field in VASP, with no result: 76 s on 16 vCPUs (Intel Xeon)."]}